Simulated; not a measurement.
{"property": "energy of a planar fault", "host": "AlSb", "host_structure": "zinc-blende", "fault": "coherent twin boundary on (1 1 1)", "condition": "+3% of normal strain", "series": ["The coherent twin boundary on (1 1 1) in zinc-blende AlSb, by normal strain"], "definition": "The energy is the excess over the perfect crystal, for each unit of the fault's area. The twin is a rotated one, which keeps the crystal's polarity. The strain lies along the normal, with the plane's lattice held. Every functional's energy is at r²SCAN's constant normal stress, and counts the work done against that, which is most of the strain's effect, so their agreement on it says little.", "method": "r²SCAN, with plane waves and PAW, in a periodic cell of 40 atoms with no vacuum, and two boundaries in its 73 Å. The stacking defines the structure, so none was searched for. The atoms and the cell relaxed along the normal, keeping the threefold symmetry. The plane waves faded out smoothly about a cutoff of 300 eV, with Gaussian smearing of 0.01 eV, and energies are taken to zero width. It was relaxed on 6×6×1 k-points, and its energy is on 11×11×1. The DFT code's search for lower electronic states ran on each final structure, and included magnetic ones. HSE06, PBEsol and LDA repeated it as single points on r²SCAN's structures, at 300, 300 and 300 eV. The structures were scaled by 0.997 for PBEsol and 0.989 for LDA, which brings the pure host to that functional's own volume. HSE06 took the coarser mesh, and its energies add r²SCAN's change from that to the finer one. TASK gave band edges alone. There is no spin–orbit coupling, and no vibration or temperature. Neighbours are listed out to 3.26 Å, or to 1.22 times the nearest one's distance if that is more.", "known_errors": "Against measured intrinsic, I2 and single Shockley faults in 20 semiconductors, the median error was 10% (6 mJ/m²) in r²SCAN, 11% in HSE06, 18% in PBEsol and 29% in LDA. r²SCAN missed by a factor of 1.7 to 4.6 in ZnO, where it was low, and in GaN, InN, BeO, ZnS and ZnSe, where it was high. Other stackings' energies weren't checked. Cells half as long again moved 14 faults' energies by 1.2 mJ/m² (0.5%) on average, and at most by 9 (2.5%). The effect of strain or of carriers hasn't been checked against measurements.", "fault_energy_mJ_per_m2": {"r2SCAN": 9.1, "HSE06": 8.9, "PBEsol": 6.4, "LDA": 6.7}, "agreement": "The methods agree on the sign. They span 2.7, or 35% of their mean size.", "band_edges": {"about": "These are one-electron levels of the repeated cell, with no exciton. Each shift is from the perfect crystal's edge, aligned by the atoms' potentials midway between faults, and a narrowing over the gap means that the bands overlap. r²SCAN looked for the edges at the crystal's valleys and along lines of the plane's zone, and the other functionals took its best k-points, which are in the cell's first two reciprocal vectors. A share is a level's within 4 Å of a fault's middle, where 20% of the atoms lie. A level that the fault binds weakly or repels depends on the faults' spacing, and on the field that their steps of potential leave between them. A shift away from the gap comes from the repetition, and a lone fault has none. Against 12 measured falls of an exciton's energy at stacking faults, HSE06's narrowing had a median error of 23% (0.03 eV). It was within 15% for six of seven faults in 4H-SiC and 78% too large for the (4,1) fault, and 31 to 52% too small in GaN, ZnO and GaAs. Other boundaries' levels weren't checked. Cells half as long again moved five narrowings by 0.02 eV (14%) on average, and more than doubled 3C-SiC's, which is polar.", "HSE06": {"perfect_gap_eV": 1.674, "narrowing_eV": 0.007, "last_filled_level": {"shift_eV": 0.012, "share_near_a_fault": 0.3, "k_in_the_plane": [0.0, 0.0]}, "first_empty_level": {"shift_eV": 0.005, "share_near_a_fault": 0.22, "k_in_the_plane": [0.5, 0.0]}}, "r2SCAN": {"perfect_gap_eV": 1.424, "narrowing_eV": 0.017, "last_filled_level": {"shift_eV": 0.011, "share_near_a_fault": 0.29, "k_in_the_plane": [0.0, 0.0]}, "first_empty_level": {"shift_eV": -0.006, "share_near_a_fault": 0.29, "k_in_the_plane": [0.5, 0.0]}}, "TASK": {"perfect_gap_eV": 2.085, "narrowing_eV": -0.016, "last_filled_level": {"shift_eV": 0.01, "share_near_a_fault": 0.28, "k_in_the_plane": [0.0, 0.0]}, "first_empty_level": {"shift_eV": 0.026, "share_near_a_fault": 0.2, "k_in_the_plane": [0.5, 0.0]}}, "agreement_on_the_narrowing": "The methods disagree on the sign. They span 0.033, or 248% of their mean size."}, "rise_in_an_electron's_potential_energy_across_the_fault_towards_the_cation_face_eV": {"r2SCAN": 0.001, "HSE06": 0.002, "PBEsol": 0.001, "LDA": 0.001}, "at_the_fault_r2SCAN": {"energy_for_each_cell_of_the_plane_meV": 9.4, "area_of_that_cell_ang2": 16.53, "on_the_coarser_mesh_mJ_per_m2": 9.2, "expansion_along_the_normal_ang": 0.009, "layers_by_cubic_or_hexagonal_stacking": "ccccchccccccccchcccc", "nearest_inequivalent_atoms": [{"element": "Al", "height_ang": -5.05, "stacking": "cubic", "neighbours_ang": "3 Sb at 2.693, 1 Sb at 2.727", "bader_charge_e": 1.8}, {"element": "Sb", "height_ang": -2.32, "stacking": "cubic", "neighbours_ang": "3 Al at 2.695, 1 Al at 2.727", "bader_charge_e": -1.8}, {"element": "Al", "height_ang": -1.37, "stacking": "hexagonal", "neighbours_ang": "3 Sb at 2.695, 1 Sb at 2.739", "bader_charge_e": 1.79}, {"element": "Sb", "height_ang": 1.37, "stacking": "hexagonal", "neighbours_ang": "3 Al at 2.694, 1 Al at 2.739", "bader_charge_e": -1.79}, {"element": "Al", "height_ang": 2.32, "stacking": "cubic", "neighbours_ang": "3 Sb at 2.694, 1 Sb at 2.726", "bader_charge_e": 1.8}, {"element": "Sb", "height_ang": 5.04, "stacking": "cubic", "neighbours_ang": "3 Al at 2.693, 1 Al at 2.726", "bader_charge_e": -1.79}]}, "perfect_crystal_r2SCAN": {"space_group": "F-43m (216)", "unstrained_cell_to_which_the_indices_refer": {"a_ang": 6.178, "b_ang": 6.178, "c_ang": 6.178, "alpha": 90.0, "beta": 90.0, "gamma": 90.0}, "bulk_modulus_at_fixed_shape_and_sites_GPa": 56, "unstrained_gap_eV": 1.5, "stress_xx_yy_zz_GPa_tension_positive": [0.7, 0.7, 3.1], "atoms": [{"element": "Sb", "neighbours_ang": "3 Al at 2.694, 1 Al at 2.728", "bader_charge_e": -1.79}, {"element": "Al", "neighbours_ang": "3 Sb at 2.694, 1 Sb at 2.728", "bader_charge_e": 1.79}]}, "structure_r2SCAN": {"space_group": "P6_3mc (186)", "cell_ang": [[4.368, 0.0, 0.0], [2.184, 3.783, 0.0], [0.0, 0.0, 73.495]], "atoms_ang": ["Al 0.000 0.000 -0.009", "Sb 0.000 0.000 2.719", "Al 4.368 2.522 3.664", "Sb 4.368 2.522 6.393", "Al 2.184 1.261 7.338", "Sb 2.184 1.261 10.066", "Al 0.000 0.000 11.012", "Sb 0.000 0.000 13.740", "Al 4.368 2.522 14.685", "Sb 4.368 2.522 17.412", "Al 2.184 1.261 18.361", "Sb 2.184 1.261 21.100", "Al 4.368 2.522 22.046", "Sb 4.368 2.522 24.773", "Al 0.000 0.000 25.717", "Sb 0.000 0.000 28.446", "Al 2.184 1.261 29.391", "Sb 2.184 1.261 32.119", "Al 4.368 2.522 33.064", "Sb 4.368 2.522 35.793", "Al 0.000 0.000 36.738", "Sb 0.000 0.000 39.466", "Al 2.184 1.261 40.412", "Sb 2.184 1.261 43.140", "Al 4.368 2.522 44.085", "Sb 4.368 2.522 46.814", "Al 0.000 0.000 47.759", "Sb 0.000 0.000 50.487", "Al 2.184 1.261 51.432", "Sb 2.184 1.261 54.159", "Al 4.368 2.522 55.108", "Sb 4.368 2.522 57.847", "Al 2.184 1.261 58.794", "Sb 2.184 1.261 61.520", "Al 0.000 0.000 62.465", "Sb 0.000 0.000 65.193", "Al 4.368 2.522 66.138", "Sb 4.368 2.522 68.867", "Al 2.184 1.261 69.812", "Sb 2.184 1.261 72.540"]}, "run_times": ["r²SCAN relaxation of the perfect crystal, in the DFT code (2 atoms): 8 s on 8 vCPUs (AMD EPYC).", "r²SCAN relaxation of a fault, with single points of it and of the perfect crystal, in the DFT code (40 atoms): 249 s on 16 vCPUs (AMD EPYC 9755).", "HSE06 single points on r²SCAN's structures, in the DFT code (40 atoms): 876 s on 16 vCPUs (AMD EPYC 9755).", "PBEsol search for the perfect crystal's volume, in the DFT code (2 atoms): 4 s on 8 vCPUs (AMD EPYC).", "PBEsol single points on r²SCAN's structures, in the DFT code (40 atoms): 96 s on 16 vCPUs (Intel Xeon).", "LDA search for the perfect crystal's volume, in the DFT code (2 atoms): 4 s on 8 vCPUs (AMD EPYC).", "LDA single points on r²SCAN's structures, in the DFT code (40 atoms): 124 s on 16 vCPUs (Intel Xeon).", "TASK single points on r²SCAN's structures, in the DFT code (40 atoms): 216 s on 16 vCPUs (AMD EPYC)."]}